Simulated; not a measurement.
{"formula": "CsPO3", "space_group": "Pnma", "property": "Bader charges", "method": {"name": "r²SCAN, with Bader's analysis of the density", "program": "our DFT code", "known_error": "In our tests on over 100 crystals, our DFT code's and VASP's mean charges of an element differed by 0.01 e in the median, and by about 0.3 e at most, in perchlorates, where our DFT code's match a calculation with all the electrons."}, "notes": ["A Bader charge is not an oxidation state: in a salt it's usually smaller, and in an alloy it also counts how the atoms share the space.", "Our own script averages the atoms' charges, and gives any maximum of the density on a bond between two like atoms of a non-metal or metalloid to those atoms.", "The remaining notes are on the crystal's structure and ground state.", "The gap in r²SCAN is typically 20 to 30% too narrow, by our tests."], "caution": "The crystal's structure or ground state is in some doubt; see the notes after the results.", "structure": {"cell": {"a": 4.588, "b": 6.522, "c": 13.247}, "sites": [["Cs", "4c", 0.2164, 0.25, 0.0969], ["P", "4c", 0.334, 0.25, 0.8219], ["O", "4c", 0.1724, 0.25, 0.7137], ["O", "8d", 0.2212, 0.5531, 0.3753]], "relaxed_in": "r²SCAN", "starting_structure": "a calculated one from the Materials Cloud three-dimensional crystals database, as copied in the data set Massive Atomic Diversity"}, "values": {"mean_charges_e": {"Cs": 0.91, "P": 3.85, "O": -1.59}, "mean_basin_volumes_Å3": {"Cs": 38.2, "P": 3.0, "O": 18.3}}, "ground_state": {"method": "r²SCAN", "program": "our DFT code", "energy_above_hull_meV_per_atom": 13, "magnetic_order": "none"}, "notes_on_the_results": {"notes": ["The basins leave out 3% of the cell, where the density is under 0.001 electrons per bohr³.", "The remaining notes are on the crystal's structure and ground state.", "The crystal lies 13 meV per atom above another structure of this formula, one from the Materials Project in space group P2_1/c."]}, "run_times": {"this_property": ["Our DFT code, r²SCAN single point with Bader charges (20 atoms, 96 k-points): 35 s on 4 vCPUs (AMD EPYC)."]}}